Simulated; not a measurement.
{"formula": "Mg3Rh3Ga", "space_group": "Cmmm", "property": "orbital make-up of the electronic states", "method": {"name": "r²SCAN, with Löwdin's projections of the states", "program": "our DFT code", "known_error": "In our tests on 61 crystals, our DFT code and VASP agreed within 0.05 eV on a centre and 1 point on a share nine times in ten, but another choice of orbitals often changes a share by 10 to 60% of itself, and typically moves a centre by 0.1 eV, or by 0.3 for an early metal's d and 0.7 for a metal's p."}, "notes": ["Our DFT code projects the states on free atoms' orbitals, made orthogonal by Löwdin's method, and our own script averages over energy, so counts and shares are approximate.", "A shell's centre is the mean energy of the middle 80% of its filled states, over all its element's atoms, and its marks are the means around their 10% and 90% points. Its count includes its share of the bonds, so a formally empty shell has one too.", "Energies are from the Fermi level, and states are counted down to −12 eV, or −17 for Ga 4s and Ga 4p. A shell may have gaps between its marks, so its centre is a mean and needn't be a level. Weight in a distant band can pull a mark far out, and the centre too.", "Densities of states are of both spins, and are converged to about 5%, except beside narrow peaks and in dips. Those at the Fermi level are averaged over about 0.1 eV, so beside a steep edge they take in its tail.", "The rest of the states lies in shells that aren't named, such as most elements' outer s, or in no orbital, as between the atoms. Most metals' empty p shells aren't projected on, so their neighbours' counts and shares take in part of that weight."], "structure": {"cell": {"a": 8.358, "b": 8.914, "c": 6.096}, "sites": [["Mg", "4g", 0.2518, 0, 0], ["Mg", "4h", 0.2738, 0, 0.5], ["Mg", "4i", 0, 0.243, 0], ["Rh", "4k", 0, 0, 0.2588], ["Rh", "8m", 0.25, 0.25, 0.2612], ["Ga", "4j", 0, 0.2292, 0.5]], "relaxed_in": "r²SCAN", "starting_structure": "a calculated one from the Alexandria database"}, "values": {"filled_shells": {"Rh 4d": {"electrons_per_atom": 8.8, "centre_eV": -2.13, "lower_mark_eV": -3.8, "upper_mark_eV": -0.9}, "Ga 4s": {"electrons_per_atom": 1.3, "centre_eV": -6.8, "lower_mark_eV": -8.2, "upper_mark_eV": -2.3}, "Ga 4p": {"electrons_per_atom": 2.4, "centre_eV": -3.28, "lower_mark_eV": -5.2, "upper_mark_eV": -0.8}}, "states_at_the_fermi_level_per_eV_per_atom": 0.28, "mean_states_per_eV_per_atom_in_ranges_from_the_fermi_level": {"−1.5 to 0 eV": 0.98, "−0.3 to 0 eV": 0.31, "0 to 0.3 eV": 0.26, "0 to 1.5 eV": 0.28}, "shares_at_the_fermi_level_percent": {"Rh 4d": 48, "Ga 4p": 16, "Ga 4s": 2, "the rest": 34}, "states_at_the_fermi_level_per_eV_per_atom_of_its_element": {"Rh 4d": 0.31, "Ga 4s": 0.045, "Ga 4p": 0.3}}, "ground_state": {"method": "r²SCAN", "program": "our DFT code", "energy_above_hull_meV_per_atom": 28, "magnetic_order": "none"}, "notes_on_the_results": {"notes": ["Within 1.5 eV of the Fermi level the density of states, per eV and atom and averaged over about 0.1 eV, is highest (1.79) at −1.15 eV. Within 1.5 eV of the Fermi level it is lowest (0.23) at +0.70 eV."]}, "run_times": {"this_property": ["Our DFT code, r²SCAN single point with density of states (14 atoms, 6×6×6 k-mesh, 11×11×11 k-mesh for the density of states): 31 s on 16 vCPUs (AMD EPYC)."]}}